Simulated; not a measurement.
{"formula": "KPd(SO4)2", "space_group": "C2/m", "property": "orbital make-up of the electronic states", "method": {"name": "r²SCAN, with Löwdin's projections of the states", "program": "our DFT code", "known_error": "In our tests on 61 crystals, our DFT code and VASP agreed within 0.05 eV on a centre and 1 point on a share nine times in ten, but another choice of orbitals often changes a share by 10 to 60% of itself, and typically moves a centre by 0.1 eV, or by 0.3 for an early metal's d and 0.7 for a metal's p."}, "notes": ["Our DFT code projects the states on free atoms' orbitals, made orthogonal by Löwdin's method, and our own script averages over energy, so counts and shares are approximate.", "A shell's centre is the mean energy of the middle 80% of its filled states, over all its element's atoms, and its marks are the means around their 10% and 90% points. Its count includes its share of the bonds, so a formally empty shell has one too.", "What a shell has below the lowest energy that is counted, as in the 2s bands of N, O and F, is left out, so its count can be short.", "Energies are from the valence-band top, and states are counted down to −12 eV, or −17 for K 3p. A shell may have gaps between its marks, so its centre is a mean and needn't be a level. Weight in a distant band can pull a mark far out, and the centre too.", "The shares of the highest filled and the lowest empty state are means over any states that are degenerate with them. Those within 0.3 eV can differ, since a flatter band nearby can outweigh that state.", "The rest of the states lies in shells that aren't named, such as most elements' outer s, or in no orbital, as between the atoms. Most metals' empty p shells aren't projected on, so their neighbours' counts and shares take in part of that weight.", "The remaining notes are on the crystal's structure and ground state.", "r²SCAN can choose the wrong magnetic order, or give one to a crystal that really has none."], "caution": "The crystal's structure or ground state is in some doubt; see the notes after the results.", "values": {"filled_shells": {"K 3p": {"electrons_per_atom": 6.0, "centre_eV": -11.41, "lower_mark_eV": -11.5, "upper_mark_eV": -11.3}, "Pd 4d": {"electrons_per_atom": 8.1, "centre_eV": -2.87, "lower_mark_eV": -6.5, "upper_mark_eV": -0.7}, "S 3p": {"electrons_per_atom": 1.2, "centre_eV": -6.78, "lower_mark_eV": -8.0, "upper_mark_eV": -3.5}, "O 2p": {"electrons_per_atom": 4.8, "centre_eV": -3.67, "lower_mark_eV": -7.8, "upper_mark_eV": -1.0}}, "shares_within_0.3_eV_of_the_valence_band_top_percent": {"O 2p": 52, "Pd 4d": 40, "S 3p": 1, "the rest": 7}, "shares_within_0.3_eV_of_the_conduction_band_bottom_percent": {"Pd 4d": 47, "O 2p": 41, "S 3p": 2, "the rest": 10}, "shares_of_the_highest_filled_state_percent": {"O 2p": 55, "Pd 4d": 38, "S 3p": 1, "the rest": 6}, "shares_of_the_lowest_empty_state_percent": {"Pd 4d": 49, "O 2p": 38, "S 3p": 3, "the rest": 10}}, "structure": {"cell": {"a": 8.341, "b": 5.15, "c": 7.918, "beta": 93}, "sites": [["K", "2a", 0, 0, 0], ["Pd", "2c", 0, 0, 0.5], ["S", "4i", 0.378, 0, 0.6973], ["O", "4i", 0.2655, 0, 0.5508], ["O", "4i", 0.3118, 0, 0.8628], ["O", "8j", 0.0134, 0.2638, 0.3099]], "relaxed_in": "r²SCAN", "starting_structure": "a calculated one from the Alexandria database"}, "ground_state": {"method": "r²SCAN", "program": "our DFT code", "energy_above_hull_meV_per_atom": 0, "magnetic_order": "antiferromagnetic"}, "notes_on_the_results": {"notes": ["The highest energy at which K 3p holds most of the states is −11.34 eV, and the next band begins 0.70 eV above that.", "The remaining notes are on the crystal's structure and ground state.", "Without a U, the gap in r²SCAN of a compound with moments on an open d shell can be several times too narrow."]}, "run_times": {"this_property": ["Our DFT code, r²SCAN single point with density of states (24 atoms, 144 k-points, 1,152-point k-mesh for the density of states, spin-polarised): 2.3 min on 16 vCPUs (Intel Xeon)."]}}